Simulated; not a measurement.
{"formula": "C5H5ClCuN2O3", "space_group": "C2/c", "property": "magnetic ground state among collinear orders", "method": {"name": "r²SCAN+rVV10", "program": "dft", "known_error": "On insulators without a U in our tests, it told rightly whether a magnet has a net moment or is an antiferromagnet in 124 of 135, missed measured ordered moments by 0.4 μB on average, and gave an order to 9 of 22 that really have none. Its competing phases and elements may have used any of our builds. Put on one zero, their energies agreed within 0.13 meV per atom in nine of ten, but about one magnetic run in fifty ended in another state."}, "notes": ["The moments are spins alone, and a site's is that within a sphere whose radius is about 0.4 of its atom's shortest bond.", "A label such as O1 counts that element's sites, in the structure's order.", "r²SCAN binds monovalent Cu in oxides too weakly against divalent Cu and the metal, by about 0.1 eV for each Cu atom in our test against measurement. So it makes Cu₂O unstable against CuO and Cu, though the real one is stable. r²SCAN binds monovalent Cu in halides too weakly against divalent Cu and the metal, by 0.3 to 0.5 eV for each Cu atom in our tests against measurement. So it makes the real CuCl, CuBr and CuI unstable, and halides with less Cu too stable.", "Without a U, the gap in r²SCAN+rVV10 of a compound with moments on an open d shell can be several times too narrow."], "caution": "Some of these results are doubtful; see the notes after them.", "structure": {"cell": {"a": 17.973, "b": 6.124, "c": 13.295, "beta": 104.48}, "sites": [["Cu", "8f", 0.1168, 0.0653, 0.1432], ["C", "8f", 0.0838, 0.2027, 0.9203], ["C", "8f", 0.0896, 0.1714, 0.8193], ["C", "8f", 0.1373, 0.1355, 0.4642], ["C", "8f", 0.1395, 0.1718, 0.3619], ["C", "8f", 0.1691, 0.2921, 0.5509], ["O", "8f", 0.1624, 0.2289, 0.64], ["O", "8f", 0.2002, 0.4622, 0.5327], ["O", "8f", 0.2321, 0.2052, 0.1719], ["N", "8f", 0.1087, 0.0494, 0.9919], ["N", "8f", 0.1165, 0.0166, 0.2907], ["H", "8f", 0.0598, 0.35, 0.9444], ["H", "8f", 0.0738, 0.299, 0.7611], ["H", "8f", 0.1609, 0.3241, 0.3385], ["H", "8f", 0.227, 0.3404, 0.131], ["H", "8f", 0.2333, 0.2683, 0.76], ["Cl", "8f", 0.0377, 0.3508, 0.1321]], "relaxed_in": "r²SCAN+rVV10", "starting_structure": "a measured one from the Crystallography Open Database"}, "values": {"magnetic_order": "antiferromagnetic", "kind_of_order_is_decided_in_this_method": false, "net_moment_μB_per_formula_unit": 0.0, "site_moments_μB": {"Cu": [0.64, -0.64], "O1": [0.05, -0.05], "N1": [0.05, -0.05], "N2": [0.05, -0.05], "Cl": [0.09, -0.09]}, "list_of_orders": [{"order": "the ground state's order (spins opposed in all of the Cu–Cu pairs at 4.98 Å, none at 5.62 Å and none at 5.79 Å)", "energy_meV_per_magnetic_atom": -1.1}, {"order": "spins opposed in all of the Cu–Cu pairs at 4.98 Å, none at 5.62 Å and all at 5.79 Å", "energy_meV_per_magnetic_atom": -1.1}, {"order": "spins opposed in none of the Cu–Cu pairs at 4.98 Å, all at 5.62 Å and none at 5.79 Å", "energy_meV_per_magnetic_atom": -0.7}, {"order": "spins opposed in none of the Cu–Cu pairs at 4.98 Å, all at 5.62 Å and all at 5.79 Å", "energy_meV_per_magnetic_atom": -0.7}, {"order": "parallel spins", "energy_meV_per_magnetic_atom": 0}]}, "ground_state": {"method": "r²SCAN+rVV10", "program": "dft", "energy_above_hull_meV_per_atom": 198}, "notes_on_the_results": {"notes": ["By their coarse meshes of k-points, the list's energies can be several meV off.", "Its volume ends 6% smaller than in the measured structure from which it began. The calculation leaves out thermal and zero-point expansion.", "The magnetic order is undecided, since the lowest states are too close to rank with confidence. One of them has a net moment of 0.5 μB per formula unit, and the values are for another. Spins are opposed in all of the Cu–Cu pairs at 4.98 Å and in none at 5.62 Å. The spins form alternating (111) layers, 1.9 to 3.2 Å apart.", "This is the lowest state found from 12 collinear starts. The list's distances and energies, per Cu, are from rougher runs with fewer k-points, on the structure relaxed from parallel spins. With the full k-points, and relaxed only where that promised a gain, this state lies 1.1 meV per Cu below parallel spins. Relaxing this order promised next to no gain, so its structure is the one to which the parallel start relaxed. The gap depends on the order: in r²SCAN+rVV10 and on the same k-points, another state, with a net moment of 0.5 μB per formula unit, has a gap that is 0.06 eV narrower. The list leaves out further states, from −0.6 up."]}}